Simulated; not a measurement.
{"formula": "C6H8Mn3O10P2", "space_group": "P2_1/c", "property": "orbital make-up of the electronic states", "method": {"name": "r²SCAN+rVV10, with Löwdin's projections of the states", "program": "our DFT code", "known_error": "In our tests on 61 crystals, our DFT code and VASP agreed within 0.05 eV on a centre and 1 point on a share nine times in ten, but another choice of orbitals often changes a share by 10 to 60% of itself, and typically moves a centre by 0.1 eV, or by 0.3 for an early metal's d and 0.7 for a metal's p."}, "notes": ["Our DFT code projects the states on free atoms' orbitals, made orthogonal by Löwdin's method, and our own script averages over energy, so counts and shares are approximate.", "A shell's centre is the mean energy of the middle 80% of its filled states, over all its element's atoms, and its marks are the means around their 10% and 90% points. Its count includes its share of the bonds, so a formally empty shell has one too.", "What a shell has below the lowest energy that is counted, as in the 2s bands of N, O and F, is left out, so its count can be short.", "Energies are from the valence-band top, and states are counted down to −12 eV. A shell may have gaps between its marks, so its centre is a mean and needn't be a level. Weight in a distant band can pull a mark far out, and the centre too.", "The shares of the highest filled and the lowest empty state are means over any states that are degenerate with them. Those within 0.3 eV can differ, since a flatter band nearby can outweigh that state.", "The rest of the states lies in shells that aren't named, such as most elements' outer s, or in no orbital, as between the atoms. At the lowest empty state it is so large that the named shells are a poor description. Most metals' empty p shells aren't projected on, so their neighbours' counts and shares take in part of that weight.", "The remaining notes are on the crystal's structure and ground state.", "Without a U, the gap in r²SCAN+rVV10 of a compound with moments on an open d shell can be several times too narrow.", "r²SCAN+rVV10 can choose the wrong magnetic order, or give one to a crystal that really has none."], "caution": "The crystal's structure or ground state is in some doubt; see the notes after the results.", "structure": {"cell": {"a": 8.133, "b": 9.31, "c": 9.141, "beta": 104.23}, "sites": [["Mn", "2a", 0, 0, 0], ["Mn", "4e", 0.0732, 0.1345, 0.6126], ["H", "4e", 0.3623, 0.7129, 0.6476], ["H", "4e", 0.3675, 0.6523, 0.8298], ["H", "4e", 0.421, 0.5903, 0.4274], ["H", "4e", 0.4356, 0.5352, 0.2493], ["C", "4e", 0.3412, 0.7464, 0.7561], ["C", "4e", 0.3577, 0.1612, 0.1327], ["C", "4e", 0.4541, 0.6282, 0.3247], ["P", "4e", 0.1207, 0.7132, 0.2301], ["O", "4e", 0.0128, 0.6512, 0.6813], ["O", "4e", 0.0719, 0.5924, 0.1113], ["O", "4e", 0.0879, 0.6724, 0.3829], ["O", "4e", 0.26, 0.0575, 0.0909], ["O", "4e", 0.3113, 0.2089, 0.6412]], "relaxed_in": "r²SCAN+rVV10", "starting_structure": "a measured one from the Crystallography Open Database"}, "values": {"filled_shells": {"Mn 3d": {"electrons_per_atom": 5.2, "centre_eV": -2.23, "lower_mark_eV": -5.4, "upper_mark_eV": -0.7}, "H 1s": {"electrons_per_atom": 0.6, "centre_eV": -6.16, "lower_mark_eV": -9.4, "upper_mark_eV": -4.2}, "C 2p": {"electrons_per_atom": 2.6, "centre_eV": -6.4, "lower_mark_eV": -8.8, "upper_mark_eV": -3.8}, "P 3p": {"electrons_per_atom": 1.1, "centre_eV": -7.35, "lower_mark_eV": -8.4, "upper_mark_eV": -4.8}, "O 2p": {"electrons_per_atom": 5.0, "centre_eV": -5.27, "lower_mark_eV": -8.7, "upper_mark_eV": -2.6}}, "shares_within_0.3_eV_of_the_valence_band_top_percent": {"Mn 3d": 70, "O 2p": 22, "C 2p": 2, "the rest": 5}, "shares_within_0.3_eV_of_the_conduction_band_bottom_percent": {"Mn 3d": 76, "C 2p": 6, "O 2p": 4, "H 1s": 2, "P 3p": 1, "the rest": 11}, "shares_of_the_highest_filled_state_percent": {"Mn 3d": 70, "O 2p": 25, "the rest": 4}, "shares_of_the_lowest_empty_state_percent": {"H 1s": 14, "C 2p": 5, "O 2p": 2, "P 3p": 1, "Mn 3d": 1, "the rest": 77}, "other_spins_edge_below_the_valence_band_top_eV": 0.75, "other_spins_edge_above_the_conduction_band_bottom_eV": 0.11, "top_and_bottom_have_opposite_spins": true}, "ground_state": {"method": "r²SCAN+rVV10", "program": "our DFT code", "energy_above_hull_meV_per_atom": 125, "magnetic_order": "ferrimagnetic", "kind_of_order_is_decided_in_this_method": false}, "notes_on_the_results": {"notes": ["The remaining notes are on the crystal's structure and ground state.", "The magnetic order is undecided, since the lowest states are too close to rank with confidence.", "The gap depends on the order: in r²SCAN+rVV10 and on the same k-points, another state, with opposed spins and no net moment, has a gap that is 0.10 eV wider."]}, "run_times": {"this_property": ["Our DFT code, r²SCAN+rVV10 single point with density of states (58 atoms, 36 k-points, 294-point k-mesh for the density of states, spin-polarised): 7.0 min on 16 vCPUs (AMD EPYC)."]}}